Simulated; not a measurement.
{"fragment": "SiH3SiHSiH3", "formula": "Si3H7", "covered_by": "CH3O*, 12 in the cell, or 7.9 a nm²", "face": "TaSi₂(10-12)", "about": "Part of a network of reactions for the thermal atomic layer deposition of TaSi2 on itself. The slab was cut from the crystal at rev-vdW-DF2's lattice (a = 4.800, c = 6.586 Å), and is 7.6 Å thick, with its lowest 52% of atoms held and Si outermost. In rev-vdW-DF2 it had the lowest surface energy of 24 endings of 6 low-index faces that aren't polar, each in its smallest cell, at chemical potentials midway between those of the film's equilibria with its two neighbouring solids. In rev-vdW-DF2's tests of this slab with Cl, CO and an adatom, a finer k-mesh than the energies' moved an energy of adsorption by up to 0.009 eV (0.6%), a wider cell (where the site was the same) by 0.01 eV (0.7%), and more held layers by 0.06 eV (3.8%), where the percentages are of those energies' mean size.", "method": "Plane-wave PAW DFT in our DFT code. rev-vdW-DF2 made the structures and vibrations, from starts that learned potentials proposed, and r²SCAN+rVV10, optB88-vdW and RPBE are single points on those structures. optB88-vdW is close kin to rev-vdW-DF2, so their agreement shows little. RPBE has no dispersion, so it binds large fragments too weakly, to the slab and to each other. A star marks what is adsorbed. Energies are electronic, with no zero-point energy unless they say so. PET-MAD ran with D3 dispersion. The slab is Ta27Si60, with its lowest 45 atoms held, in a cell of 1.53 nm² by 25 Å, with a dipole correction. Its k-mesh is 2×2 shifted for structures and 3×3 shifted for energies, which are extrapolated from a Gaussian smearing of 0.2 eV. Each energy had a search for lower electronic states. rev-vdW-DF2's also tested for a magnet, and the other methods have spin only where it found one. In a bond or a structure the slab's atoms are marked (s) and the layer's (l), and z is from the slab's highest atom under the layer alone. Atoms count as bonded within 1.22 times the sum of their covalent radii plus 0.1 Å, and hollows of different stacking aren't told apart. Wavenumbers are with the slab held still, so by the reduced mass the stretch of a bond to one of its atoms is too low, by up to about half where that atom is much the lighter. The layer is held still too, so the stretch of a heavy atom's bond to one of its light atoms can be several times too low. The layer's copies are spectators, and whatever the equation names is added to them. Every structure has that same count, which stay whole on the slab but are arranged anew, and its energy is taken against the layer alone, as its own search arranged it, which needn't be the lowest way. What is added can squeeze the spectators into the rest of a small cell, which can cost more than on a wide face at this coverage. Only a metal atom that is added, bare or in a complex, may bond to spectators, and not if one of its ligands is their like. Any other bond to one counts as another species, and so as another step. Whether such a layer would form, or last at a process's temperature, isn't tested here.", "the_layer_alone_in_rev-vdW-DF2": {"copies_by_their_bonds": {"O to 1 Si and 1 Ta": 7, "O to 1 Si": 5}, "it_rebuilds_the_face": "It moves atoms of the slab by up to about 1.5 Å."}, "known_errors": ["Against 9 binding energies of H, O and small molecules on Ru, Rh and Ir, derived from measurements, the mean absolute error was 0.33 eV (29% of the mean size) in rev-vdW-DF2, 0.49 (43%) in r²SCAN+rVV10, 0.33 (29%) in optB88-vdW and 0.29 (25%) in RPBE. In rev-vdW-DF2, all of them were too strong. RPBE's error is mostly that of NH₃ and two alkanes, which it binds too weakly or not at all. In rev-vdW-DF2, 7 differences between them of over 0.2 eV (0.61 on average) were 25% off, and 100% had the right sign. So rev-vdW-DF2 missed our pass mark (0.2 eV and 25%, with differences under 50% off and 85% right in sign). Trends between faces are barely tested. No measured case had a halogen, a precursor or a large ligand, or was on Mo or a compound.", "That check is of clean faces. Among spectators only two values were checked, water's binding among O on Ru and CO's barrier to burning among O on Rh (with 0.44 of a layer, against the measured 0.5), and the mean absolute error was 0.18 eV (20% of the mean size) in rev-vdW-DF2, 0.33 (37%) in r²SCAN+rVV10, 0.18 (21%) in optB88-vdW and 0.27 (30%) in RPBE. These are too few for a pass.", "A lower arrangement may exist. A fragment that is no step's reactant has seldom had such a start.", "Of 161 random states and tops on covered faces, a search twice as long from another seed found one lower by over 0.1 eV for 29 (18%), by 1.12 eV at most, and only a higher one for 25. It found one for 1 of the 2 that had none.", "In 14 random cases with no spin in the narrower cells, VASP's r²SCAN+rVV10 gave the saddles' heights over their two ends within 0.008 eV of this program's on average (1.0% of their mean size), and 0.04 eV at worst."], "search": "The learned potential PET-MAD relaxed 118 starts, and then 64 changes to the lowest. Some were set aside, as it broke up (22 starts); one of the slab's atoms left its site (17 starts); two spectators came within bonding distance (5 starts); it bonded to a spectator (1 start); a spectator rose out of contact with the slab (1 start). Another learned potential relaxed the lowest again. DFT relaxed 4 of the proposed structures.", "reaction": "3 SiH4(g) → SiH3SiHSiH3* + 2.5 H2(g)", "its_energy_eV": {"covered": {"rev-vdW-DF2": 0.08, "r²SCAN+rVV10": 0.1, "optB88-vdW": 0.23, "RPBE": 2.03, "range": "1.95 eV, 320% of their mean size (0.15 eV without RPBE)", "signs": "agree"}, "clean": {"rev-vdW-DF2": -1.43, "r²SCAN+rVV10": -1.47, "optB88-vdW": -1.21, "RPBE": -0.2}}, "rise_from_the_clean_face_eV": {"rev-vdW-DF2": 1.51, "r²SCAN+rVV10": 1.56, "optB88-vdW": 1.44, "RPBE": 2.23, "range": "0.79 eV, 47% of their mean size (0.12 eV without RPBE)", "signs": "agree"}, "in_rev-vdW-DF2": {"bonded": "Si to 1 Si and 1 Ta; Si to 2 Si and 2 Ta; H to 1 Ta", "bonded_on_the_clean_face": "Si to 1 Si and 2 Ta; H to 1 Ta; Si to 1 Si and 1 Ta", "bonds_to_the_slab_Å": {"Si5–Si(s)": [2.33], "Si5–Ta(s)": [2.77], "Si7–Ta(s)": [2.54, 2.93], "Si7–Si(s)": [2.75, 2.86], "H9–Ta(s)": [1.91]}, "own_bonds_Å": {"Si1–H2": 1.5, "Si1–H3": 1.5, "Si1–H4": 1.5, "Si1–Si5": 2.38, "Si5–H6": 1.5, "Si5–Si7": 2.62, "Si7–H8": 1.51, "Si7–H9": 1.71, "Si7–H10": 1.51}, "bader_charge_e": -0.7, "bader_charges_e": {"Si1": 1.82, "Si5": 0.56, "Si7": 1.41}, "work_function_eV": {"the_layer_alone": 2.83, "with_it": 3.2}, "wavenumbers_cm-1": "113 117 147 183 207 252 269 289 331 409 495 501 518 524 569 693 706 804 867 919 930 945 1175 1485 2029 2061 2096 2105 2110 2126", "to_the_nearest_spectators_Å": ["H8–H(l) 1.80", "H6–H(l) 2.29", "Si1–H(l) 2.76"], "structure_Å": "Si1 0.00 0.00 2.66; H2 -0.68 -1.22 3.22; H3 1.40 -0.05 3.20; H4 -0.65 1.18 3.34; Si5 -0.36 0.28 0.32; H6 -1.69 0.95 0.48; Si7 -0.05 -2.32 0.26; H8 0.91 -2.17 1.41; H9 0.38 -3.96 0.03; H10 -1.27 -2.72 1.06; Ta(s) -0.04 -1.19 -2.01; Si(s) 0.94 1.67 -1.01; Ta(s) 1.37 -4.10 -1.60; Si(s) -2.44 -2.29 -1.32; Si(s) 2.31 -1.78 -1.03; H(l) 2.50 -1.58 2.02; H(l) -3.36 2.35 1.21; H(l) 2.27 1.21 1.69"}, "doubts": ["Some of these results are doubtful; see the notes after them."], "notes_on_the_results": {"doubts": ["SiH3SiHSiH3*, with the layer, moves an atom of the slab by about 1.38 Å, so it doesn't simply lie on the face as that was cut.", "In rev-vdW-DF2 1 of 5 starts of SiH3SiHSiH3* on the clean face didn't stay as they were. The lowest of those became SiH3SiH* + SiH3*, 0.28 eV below the given state, which may be short-lived."]}, "run_times": ["a search for a fragment's layers with the learned potential PET-MAD (197 atoms): 11,168 s on 16 vCPUs (AMD EPYC).", "anneals by molecular dynamics, and relaxations with a learned potential, and not DFT (147 atoms): 72 s on one shared H100.", "relaxations with a learned potential, and not DFT, 2 runs (147 to 157 atoms): 4 s each on one shared H100.", "rev-vdW-DF2 relaxation of a slab in our DFT code, 9 runs (147 to 157 atoms): 274 to 690 s each on 16 vCPUs (AMD EPYC, Intel Xeon).", "rev-vdW-DF2 single point on a slab in our DFT code, with a search for lower electronic states, 5 runs (147 to 157 atoms): 45 to 819 s each on 16 vCPUs (AMD EPYC, Intel Xeon).", "a search for a fragment's poses with the learned potential PET-MAD (97 atoms): 691 s on 16 vCPUs (AMD EPYC).", "a search for a fragment's poses among spectators with the learned potential PET-MAD (157 atoms): 2,017 s on 16 vCPUs (Intel Xeon).", "r²SCAN+rVV10 single point on a slab in our DFT code, with a search for lower electronic states, 3 runs (147 to 157 atoms): 237 to 471 s each on 16 vCPUs (AMD EPYC, Intel Xeon).", "optB88-vdW single point on a slab in our DFT code, with a search for lower electronic states, 3 runs (147 to 157 atoms): 130 to 154 s each on 16 vCPUs (AMD EPYC, Intel Xeon).", "RPBE single point on a slab in our DFT code, with a search for lower electronic states, 3 runs (147 to 157 atoms): 54 to 92 s each on 16 vCPUs (AMD EPYC, Intel Xeon).", "rev-vdW-DF2 force constants of an adsorbate by finite differences in our DFT code, 2 runs (157 atoms): 879 to 991 s each on 16 vCPUs (AMD EPYC, Intel Xeon)."]}